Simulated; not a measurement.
{"formula": "In2O3", "space_group": "Ia-3", "property": "the electronic and static permittivities, Born charges and optical vibrations at Γ", "method": {"name": "the dielectric response, starting from the crystal as relaxed in HSEsol", "program": "our DFT code", "run_in": "HSEsol", "by_quantity": ["birefringence: HSEsol, of the electrons alone, at long wavelengths; in size", "refractive index: HSEsol, of the electrons alone, at long wavelengths"], "in_general": "Perturbation theory gives the electronic permittivity and, except in most magnets, the Born charges. Where it can't take the ground state's functional, another stands in. Harmonic vibrations give the ions' part. Against measurements, r²SCAN's electronic permittivity was typically 5% off (HSE06's 2%), at worst 31% high or 66% low, and the top frequency 3%. Across 120 crystals, r²SCAN's static permittivity was typically 4% off below 20, and 21% above. Our DFT code gives the electrons' response and force constants. A repeat uses VASP. Our own scripts take slopes where runs give only forces or Berry phases, impose symmetry and sum rules, find the modes, and apply Gonze and Lee's formulas.", "caveats": ["Our DFT code calculated the response to a field and the vibrations at Γ by perturbation theory in HSEsol, for the relaxed crystal. The force constants come from a coarser k-mesh than usual, and are corrected by the change that r²SCAN shows between the two. The field's k-mesh was a little too coarse. So the response is corrected by two thirds of the change that r²SCAN shows from that mesh to a converged one, since HSE06's electronic permittivity changed by about that share in our tests."]}, "values": {"electronic_permittivity": 4.02, "static_permittivity": 10.1, "refractive_index": 2.006, "birefringence": 0, "lowest_optical_vibration_at_Γ_in_cm⁻¹": 101, "highest_vibration_at_Γ_without_the_longitudinal_shift_in_cm⁻¹": 642, "highest_vibration_at_Γ_with_the_longitudinal_shift_in_cm⁻¹": 642}, "structure": {"cell": {"a": 10.059}, "sites": [["In", "8a", 0, 0, 0], ["In", "24d", 0.2839, 0, 0.25], ["O", "48e", 0.0956, 0.1401, 0.6321]], "relaxed_in": "HSEsol", "starting_structure": "a measured one from the Crystallography Open Database"}, "notes_on_the_results": {"notes": ["Our DFT code calculated the response to a field and the vibrations at Γ by perturbation theory in HSEsol, for the relaxed crystal. The force constants come from a coarser k-mesh than usual, and are corrected by the change that r²SCAN shows between the two. The field's k-mesh was a little too coarse. So the response is corrected by two thirds of the change that r²SCAN shows from that mesh to a converged one, since HSE06's electronic permittivity changed by about that share in our tests. Uncorrected, its mean is 3.97.", "Electronic permittivity ε∞, with the ions held: 4.02. Well below the gap and above the vibrations, the mean gives a refractive index of 2.006.", "Born charges in e, as means over directions: In1 +3.27 (principal values +2.66, +3.58 and +3.58), In2 +3.27 (principal values +3.02, +3.21 and +3.59), O −2.18 (principal values −2.50, −2.04 and −2.01).", "Static permittivity, with the ions free and the cell held: 10.1. Of the 6.08 that the ions add to the mean, 2.63 comes from the vibration at 369 cm⁻¹ (kinetic energy 89% O and 11% In), 1.41 from that at 336 cm⁻¹ (87% O and 13% In) and 1.16 from that at 416 cm⁻¹ (92% O). The lowest vibration that adds 0.1 or more is at 221 cm⁻¹ (92% In), and adds 0.16. The polar vibrations' mean frequency, weighted by what each adds and taken over inverse squares, is 359 cm⁻¹. That leaves out those under 221 cm⁻¹, which together add only 0.07.", "Optical vibrations at Γ, without the longitudinal shift, run from 101 to 642 cm⁻¹, and number 117. The lowest one's kinetic energy is 95% In, and the highest one's 97% O. With the field that a long polar wave brings, the polar vibrations reach 638 cm⁻¹ at most, so the highest frequency is still the 642 of one that isn't polar."]}, "run_times": {"this_calculation": ["Our DFT code, HSEsol DFPT Γ-point phonons with their ground state (40 atoms, 2×2×2 k-mesh): 17 min on 32 vCPUs (Intel Xeon).", "Our DFT code, r²SCAN DFPT Γ-point phonons with their ground state, 2 runs (40 atoms): 3.3 min (2×2×2 k-mesh) and 6.1 min (3×3×3 k-mesh) on 16 vCPUs (AMD EPYC).", "Our DFT code, HSEsol single point (40 atoms, 2×2×2 k-mesh): 53 s on 16 vCPUs (AMD EPYC).", "Our DFT code, HSEsol DFPT permittivity and Born charges with their ground state (40 atoms, 2×2×2 k-mesh): 9.4 min on 32 vCPUs (AMD EPYC).", "Our DFT code, r²SCAN DFPT permittivity and Born charges with their ground state, 2 runs (40 atoms): 39 s (2×2×2 k-mesh) and 2.8 min (3×3×3 k-mesh, 6×6×6 k-mesh for the field's response in a reduced basis) on 16 vCPUs (AMD EPYC).", "Together these used 18 vCPU-hours."]}}